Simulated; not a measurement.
{"formula": "Na2Ba2UO2S4", "space_group": "P-1", "property": "phonon spectrum", "method": {"name": "harmonic phonons by finite displacements in r²SCAN", "program": "The DFT code for the forces and phonopy 4.13 for the interpolation, with our own scripts for the force constants and sums", "known_error": "In our tests of r²SCAN on insulators without moments, the highest optical frequency at Γ, without any longitudinal shift, was typically 1.3% from the measured one (91 crystals) and the entropy at 298 K 1.2% (62), with nine in ten within about 6 and 4%, but one soft polar mode was 30% too low."}, "notes": ["The force constants are from frozen waves at 8 distinct wavevectors, on a superlattice that is at least 12 Å across.", "The LO–TO splitting is from Born charges and ε∞ found by perturbation theory with r²SCAN.", "The optical frequencies at Γ are without the shift of the longitudinal modes.", "The sums over the modes are given whether or not the crystal survives to each temperature, and leave out anharmonicity and thermal expansion.", "An instability between the calculated wavevectors could be missed, as could a weak one to a uniform strain.", "The Debye temperature is that of a Debye spectrum with the same mean frequency, and can lie far from the usual one, which rests on the sound waves.", "The dispersion's lines are in the reciprocal axes of the conventional cell, and run from Γ up to the wave that doubles the primitive cell. A point with * is interpolated, which is least sure for the lowest branches, and can make a real mode imaginary. At ζ = 0 the longitudinal modes have their shift for that direction.", "Wavevectors q are in the reciprocal axes of the conventional cell.", "The vibrations are calculated without spin–orbit coupling, which can shift them with such heavy atoms.", "The remaining notes are on the crystal's structure and ground state.", "The gap in r²SCAN is typically 20 to 30% too narrow, by our tests."], "structure": {"cell": {"a": 6.394, "b": 6.744, "c": 6.793, "alpha": 81.21, "beta": 67.13, "gamma": 72.77}, "sites": [["Na", "2i", 0.1291, 0.4063, 0.2104], ["Ba", "2i", 0.4187, 0.8095, 0.3247], ["U", "1a", 0, 0, 0], ["O", "2i", 0.2353, 0.0845, 0.0445], ["S", "2i", 0.1016, 0.1988, 0.6177], ["S", "2i", 0.319, 0.6576, 0.8196]], "relaxed_in": "r²SCAN", "starting_structure": "a measured one from the Crystallography Open Database"}, "values": {"has_imaginary_modes": false, "highest_frequency_cm-1": 731, "optical_frequencies_at_gamma_cm-1": [65, 75, 84, 84, 86, 94, 103, 118, 119, 142, 144, 148, 158, 169, 170, 174, 183, 184, 209, 216, 248, 251, 266, 272, 285, 293, 300, 301, 647, 680], "highest_longitudinal_frequency_at_gamma_cm-1": 724, "frequencies_at_zone_boundary_cm-1": {"q = (0, 1/2, 0)": [31, 44, 53, 69, 72, 79, 88, 88, 89, 107, 109, 112, 124, 150, 157, 158, 163, 165, 176, 181, 185, 217, 218, 252, 262, 272, 283, 284, 298, 318, 321, 650, 682], "q = (1/2, 0, 1/2)": [32, 53, 74, 75, 76, 77, 79, 99, 103, 103, 113, 113, 140, 140, 151, 156, 163, 176, 186, 187, 205, 211, 216, 241, 267, 271, 284, 292, 295, 304, 306, 632, 724], "q = (0, 1/2, 1/2)": [37, 57, 61, 65, 67, 84, 86, 87, 91, 101, 105, 108, 132, 150, 153, 156, 163, 166, 173, 182, 194, 213, 217, 264, 265, 270, 270, 292, 297, 314, 315, 659, 680], "q = (1/2, 1/2, 0)": [48, 53, 62, 72, 77, 84, 90, 99, 106, 107, 112, 116, 134, 136, 153, 158, 159, 174, 176, 184, 207, 217, 219, 256, 262, 272, 280, 286, 289, 305, 307, 630, 723], "q = (0, 0, 1/2)": [49, 53, 57, 67, 72, 75, 76, 85, 96, 99, 107, 118, 136, 140, 146, 158, 166, 175, 181, 186, 191, 212, 213, 253, 261, 269, 281, 286, 295, 309, 335, 652, 679], "q = (1/2, 0, 0)": [55, 61, 65, 75, 78, 78, 82, 89, 94, 102, 110, 125, 137, 143, 150, 160, 172, 174, 176, 181, 199, 212, 217, 259, 259, 277, 287, 291, 292, 297, 306, 622, 727], "q = (1/2, 1/2, 1/2)": [58, 61, 64, 65, 70, 72, 82, 96, 100, 103, 117, 130, 137, 140, 154, 159, 167, 167, 169, 195, 201, 218, 219, 256, 268, 271, 271, 289, 291, 305, 305, 639, 722]}, "dispersion_cm-1": {"(ζ, 0, 0)": {"ζ = 0": [0, 0, 0, 65, 83, 84, 86, 90, 94, 104, 118, 127, 142, 146, 149, 158, 169, 170, 176, 184, 199, 210, 216, 248, 266, 272, 285, 285, 299, 300, 312, 647, 703], "ζ = 1/4*": [33, 37, 54, 70, 79, 82, 89, 90, 94, 106, 109, 122, 140, 144, 154, 159, 168, 172, 176, 184, 199, 211, 217, 252, 264, 278, 279, 289, 295, 301, 309, 633, 717], "ζ = 1/2": [55, 61, 65, 75, 78, 78, 82, 89, 94, 102, 110, 125, 137, 143, 150, 160, 172, 174, 176, 181, 199, 212, 217, 259, 259, 277, 287, 291, 292, 297, 306, 622, 727]}, "(0, ζ, 0)": {"ζ = 0": [0, 0, 0, 65, 75, 84, 86, 90, 94, 103, 118, 119, 142, 145, 149, 158, 170, 174, 175, 183, 184, 216, 217, 248, 259, 272, 285, 291, 300, 300, 333, 647, 682], "ζ = 1/4*": [21, 29, 50, 62, 73, 78, 85, 90, 93, 106, 112, 116, 132, 147, 157, 158, 165, 168, 176, 182, 186, 215, 219, 250, 261, 272, 284, 287, 297, 309, 329, 648, 682], "ζ = 1/2": [31, 44, 53, 69, 72, 79, 88, 88, 89, 107, 109, 112, 124, 150, 157, 158, 163, 165, 176, 181, 185, 217, 218, 252, 262, 272, 283, 284, 298, 318, 321, 650, 682]}, "(0, 0, ζ)": {"ζ = 0": [0, 0, 0, 65, 75, 84, 84, 86, 94, 107, 118, 125, 142, 144, 149, 158, 170, 170, 183, 184, 186, 209, 216, 248, 260, 272, 285, 291, 294, 300, 341, 647, 681], "ζ = 1/4*": [27, 33, 52, 65, 75, 78, 80, 87, 90, 104, 115, 118, 137, 143, 148, 161, 163, 176, 181, 185, 189, 209, 216, 252, 259, 271, 283, 288, 295, 305, 338, 649, 680], "ζ = 1/2": [49, 53, 57, 67, 72, 75, 76, 85, 96, 99, 107, 118, 136, 140, 146, 158, 166, 175, 181, 186, 191, 212, 213, 253, 261, 269, 281, 286, 295, 309, 335, 652, 679]}}, "density_of_states": {"bin_width_cm-1": 40, "percent_of_modes": [2, 15, 18, 12, 15, 7, 11, 12, 1, 0, 0, 0, 0, 0, 0, 2, 1, 2, 1]}, "mean_frequency_cm-1": 197, "mean_frequency_by_element_cm-1": {"Na": 148, "Ba": 90, "U": 140, "O": 389, "S": 194}, "debye_temperature_of_the_mean_frequency_K": 378, "widest_gap_cm-1": 281, "branch_groups": [{"branches": 23, "range_cm-1": [0, 227], "kinetic_energy_percent": {"S": 35, "Ba": 26, "Na": 25, "U": 11}}, {"branches": 8, "range_cm-1": [240, 341], "kinetic_energy_percent": {"S": 48, "O": 44}}, {"branches": 1, "range_cm-1": [622, 659], "kinetic_energy_percent": {"O": 97}}, {"branches": 1, "range_cm-1": [679, 731], "kinetic_energy_percent": {"O": 88, "U": 12}}], "zero_point_energy_meV_per_atom": 36.7, "vibrational_free_energy_meV_per_atom": {"50 K": 36, "100 K": 32, "200 K": 13, "298 K": -17, "600 K": -149, "1000 K": -383}, "vibrational_entropy_J_per_K_mol_atoms": {"50 K": 4.2, "100 K": 11.9, "200 K": 24.4, "298 K": 33.1, "600 K": 49.6, "1000 K": 62.1}, "isochoric_heat_capacity_J_per_K_mol_atoms": {"50 K": 7.5, "100 K": 14.9, "200 K": 20.7, "298 K": 22.6, "600 K": 24.3, "1000 K": 24.7}, "isochoric_specific_heat_at_298_K_J_per_g_K": 0.346, "mean_on_site_force_constant_N_per_m": {"Na": 34, "Ba": 76, "U": 548, "O": 179, "S": 82}, "rms_displacement_along_one_axis_at_298_K_Å": {"Na": 0.165, "Ba": 0.106, "U": 0.083, "O": 0.109, "S": 0.119}, "rms_displacement_along_one_axis_at_0_K_Å": {"Na": 0.077, "Ba": 0.04, "U": 0.029, "O": 0.062, "S": 0.058}, "rms_displacement_by_axis_at_298_K_Å": {"Na": {"a": 0.225, "b": 0.121, "c": 0.142}, "Ba": {"a": 0.101, "b": 0.117, "c": 0.106}, "U": {"a": 0.081, "b": 0.084, "c": 0.08}, "O": {"a": 0.095, "b": 0.112, "c": 0.105}, "S": {"a": 0.14, "b": 0.117, "c": 0.116}}}, "ground_state": {"method": "r²SCAN", "program": "dft", "energy_above_hull_meV_per_atom": 0, "magnetic_order": "none"}, "notes_on_the_results": {"notes": ["The zone's boundary is listed only where a wave doubles the cell. The softest mode there has 47% of its kinetic energy on Ba, 33% on U and 14% on S, and moves the atoms mostly along a."]}, "run_times": {"this_property": ["r²SCAN single point, 163 runs: from 15 s (11 atoms, 144 k-points) to 60 s (22 atoms, 72 k-points) on 16 vCPUs (AMD EPYC), summing to 1.9 h.", "r²SCAN DFPT permittivity and Born charges with their ground state (11 atoms, 120 k-points, 288-point k-mesh for the field's response in a reduced basis, 8×8×8 k-mesh for the sum of the electric susceptibility): 3.5 min on 16 vCPUs (AMD EPYC).", "phonopy, phonon spectrum and thermal properties from given force constants (11 atoms): 5 s on 4 vCPUs (AMD EPYC).", "phonopy, phonon density of states from given force constants (11 atoms): 3 s on 4 vCPUs (AMD EPYC).", "phonopy, phonon dispersion from given force constants (11 atoms): 2 s on 4 vCPUs (AMD EPYC).", "Together these used 31 vCPU-hours."]}}